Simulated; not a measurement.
{"formula": "MgZn3O4", "space_group": "Cm", "property": "point defect", "of": {"defect": "Tm on Zn's site", "site": ["Zn", "2a", 0.2474, 0, 0.9094]}, "method": {"name": "r²SCAN supercell at one k-point, searched from several starting structures in PBEsol, corrected for its size, and set against HSE06's band edges, with the 4f electrons of Tm held in the core, as many as Tm³⁺ has", "program": "VASP 6.6.1, with our DFT code for the band edges and the permittivity, and pydefect 0.10.1 for the correction", "known_error": "This sort of defect wasn't checked systematically, but donors' levels deeper than 0.1 eV were 0.4 eV from measured ones on average, and anion vacancies' 0.6 eV; any level at which the 4f shell of Tm gains or loses an electron is missing, and so is any charge that needs one; formation energies were 0.5 eV off for Schottky and Frenkel pairs, nearly all in halides, and a like calculation of neutral oxygen vacancies was 0.8 eV off."}, "notes": ["The remaining notes are on the crystal's structure and ground state.", "The gap of an oxide of Zn, Cd, In or tetravalent Sn in r²SCAN is often half the real one."], "caution": "Some of these results are doubtful; see the notes after them.", "values": {"host_band_gap_eV": 3.08, "stable_charges": [1, 0], "transition_levels": [{"charges": "+1/0", "above_valence_band_eV": 3.02, "below_conduction_band_eV": 0.05, "kind": "shallow donor"}], "formation_energy_with_fermi_level_at_valence_band_top_eV": {"+1": -1.65, "0": 1.38}, "formation_energy_with_fermi_level_in_mid_gap_eV": -0.11, "growth_for_these_energies": {"favours_the_defect": "most", "chemical_potentials_from_elements_at_0_K_eV": {"Tm": -5.13, "Zn": 0.0}, "in_equilibrium_with": ["the phases into which the crystal would decompose, in its place", "elemental Zn", "solid MgO from the Materials Project", "solid Tm₂O₃ from the Materials Project"]}}, "structure": {"cell": {"a": 11.784, "b": 3.25, "c": 5.609, "beta": 118.43}, "sites": [["Mg", "2a", 0, 0, 0], ["Zn", "2a", 0.2474, 0, 0.9094], ["Zn", "2a", 0.4985, 0, 0.495], ["Zn", "2a", 0.7481, 0, 0.4147], ["O", "2a", 0.0565, 0, 0.7219], ["O", "2a", 0.3064, 0, 0.3042], ["O", "2a", 0.5571, 0, 0.2204], ["O", "2a", 0.8096, 0, 0.8084]], "relaxed_in": "r²SCAN", "starting_structure": "a calculated one from the Materials Project"}, "ground_state": {"method": "r²SCAN", "program": "our DFT code", "energy_above_hull_meV_per_atom": 25, "magnetic_order": "none"}, "notes_on_the_results": {"notes": ["Charges from +1 to −1 were calculated, in a supercell of 72 atoms whose images lie 9.8 Å apart. There, at one mean-value k-point, away from Γ, VASP relaxed ten defect structures with PBEsol, and then, with r²SCAN, the best at each charge that the defect held. A relaxation stops, often at its first step in the second functional, once it is predicted to gain under 4 meV more in the first or 8 meV in the second, and that gain is counted. One that runs out of steps may have up to 50 meV left. The size correction (after Kumagai and Oba) uses a static permittivity of 7.6 to 8.6 by axis. Of three sites it is on the one that is lowest at a charge of +1, by 0.00 and 0.05 eV in PBEsol. Its other charges were started only there, and on another site its levels may differ.", "Aligned by the mean electrostatic potential, HSE06's valence-band top lies 0.92 eV below r²SCAN's, and its conduction-band bottom 0.34 eV above r²SCAN's, whose gap is 1.81 eV with the supercell's settings. Unless it is said below, a deep level stays put while those edges move, so its depth changes by that edge's shift.", "The level (+1/0) is shallow: no deeper state of its electron was found by a search that began in PBEsol, and a hydrogen-like model with a calculated band mass of 0.25 free-electron masses binds it by roughly 0.054 eV.", "At a charge of +1, it has 4 O at 2.08 to 2.11 Å, where Zn had 4 O at 1.98 Å.", "These energies put the crystal 25 meV per atom above its competing phases of other formulas, which is within the functional's error, so it is taken as level with them, which narrows the chemical potentials' range or fixes them.", "The 4f electrons of Tm are held in the core, so any band edge, level or trapping that they would bring is left out. At a charge of −1 the extra electrons spread widely from each of the search's usual starting structures that settled in PBEsol, whose conduction band lies too low. So four distorted starting structures were relaxed again at a k-point where that band lies 0.98 eV higher. None gave a settled structure with those electrons localised in the gap. A DX centre isn't ruled out.", "O₂ is taken as no richer than at 1000 K and 1 bar, and all else is at 0 K. With the Fermi level less than 1.65 eV above the valence-band top its energy is below zero, so it would form until it had pushed the Fermi level back.", "Only the nearest neighbours are listed, so longer bonds may be left out. HSE06 often makes so wide a gap too narrow, by a few tenths of an eV or, in the widest, by over 2 eV, so levels may lie further from one edge or both than is given, and one just inside the true gap may be missed. The edges' error also passes into the formation energies of charged states, and of those with a shallow or localised carrier."]}, "run_times": {"this_property": ["Our DFT code, r²SCAN single point (8 atoms, 96 k-points): 5 s on 4 vCPUs (AMD EPYC 9R45).", "Our DFT code, HSE06 single point with band energies (8 atoms, 108 k-points, bands at 1 k-point): 26 s on 16 vCPUs (AMD EPYC).", "Our DFT code, r²SCAN single point with band energies (8 atoms, 225 k-points, bands at 4 k-points): 7 s on 4 vCPUs (Intel Xeon 6975P-C).", "Our DFT code, r²SCAN DFPT Γ-point phonons, permittivity and Born charges with their ground state (8 atoms, 160 k-points, further k-points of its own for the field's response): 1.8 min on 4 vCPUs (AMD EPYC 9R45).", "pydefect, finite-size charge corrections, 9 runs: 2 to 3 s each on 4 vCPUs (AMD EPYC), summing to 21 s.", "Its runs, timed or not, include those on the perfect crystal, and any on an element, but not those behind its hull of competing phases."]}}